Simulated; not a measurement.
{"title": "H₂O breaking the last Si–O back bond of (*O)Si(OH)₃, with a second H₂O as the proton's relay, on α-quartz SiO₂(10-10) with 7.6 vicinal silanols per nm² (after 2 H₂O)", "sort": "cleavage of the last back bond", "process": "chemical etching, by neutral molecules or atoms in a vacuum, with no ions, light or solvent", "equation": "(*O)Si(OH)₃ + H₂O(g) + H₂O(g) → *OH + H₂O(g) + Si(OH)₄(g)", "notation": "A star marks an atom that is bound to the rest of the solid, a dot a dangling bond, and (g) one molecule or atom in the gas.", "surface": "α-quartz SiO₂(10-10) with 7.6 vicinal silanols per nm². The surface had already been through (*O)₃Si(OH) + H₂O(g) → (*O)₂Si(OH)₂ + *OH. Then came (*O)₂Si(OH)₂ + H₂O(g) → (*O)Si(OH)₃ + *OH. Each earlier step gave the lowest such product that a search found, whatever its barrier.", "molecules": ["H₂O, water"], "series": [{"series": "A molecule breaks one of a surface atom's bonds (the etchant: H₂O; the surface: α-quartz SiO₂(10-10) with 7.6 vicinal silanols per nm²; the site: 1; the bond: to *O (a back bond); the atom's end groups: (OH)₃; the atom's bonds to the solid: 1; the earlier steps: 2 × H₂O)", "what_changes": "the proton's relay", "here": "H₂O"}, {"series": "A molecule breaks one of a surface atom's bonds (the etchant: H₂O; the proton's relay: H₂O; the atom's end groups: (OH)₃; the atom's bonds to the solid: 1; the earlier steps: 2 × H₂O; the kind of bond: one to the solid)", "what_changes": "the surface and its site", "here": "α-quartz SiO₂(10-10) with 7.6 vicinal silanols per nm²; site 1; (*O)Si(OH)₃; bond to *O (a back bond)"}, {"series": "A molecule breaks one of a surface atom's bonds (the etchant: H₂O; the proton's relay: H₂O; the surface: α-quartz SiO₂(10-10) with 7.6 vicinal silanols per nm²; the site: 1; the atom's end groups at first: (OH); the kind of bond: one to the solid; the earlier steps' gas: H₂O)", "what_changes": "the number of earlier steps on that atom", "here": "2, (*O)Si(OH)₃, bond to *O (a back bond)"}], "method": {"slab": "The slab was cut from the bulk crystal, with six planes of Si. Its lowest layers are held at the bulk's places, and their cut bonds are capped with OH. Its top was annealed with the learned potential PET-MAD-S 1.6, and r²SCAN+rVV10 then chose among several forms. For this record DFT relaxed all but the 50 held atoms of the slab's 126 (Si₃₀H₂₄O₇₂), in a periodic cell of 11.12 by 11.80 Å at 85° (1.31 nm²) that is 27.5 Å high. The cell's sides and the held atoms' places were set beforehand, with our DFT code, another plane-wave PAW code.", "dft": "Plane-wave PAW DFT in VASP 6.6.1, with a cutoff of 500 eV, the Γ point alone, Gaussian smearing of 0.01 eV and a dipole correction. Each gas is one molecule in a box, at the same cutoff. The PAW datasets are VASP's H_GW, O_GW_new and Si, whose projectors are applied in real space on slabs. Structures were converged on r²SCAN+rVV10's own forces, to 0.03 eV/Å unless a doubt says otherwise, by our optimiser, in which a learned potential only chooses the next point. Each energy is then a single point from a fresh start, with its total moment held at a whole number. Where a closed shell on a slab had orbitals that polarise easily, or a narrow gap, a start with opposed moments was tried too, and a triplet if that won, if the gap was narrow or, in r²SCAN+rVV10, if one atom had filled and empty levels close together. A molecule with a small gap was tried at other total moments. Other methods began from r²SCAN+rVV10's moments, and on a slab kept an open shell's total. The lowest state is given, and that search can miss a lower one. The values in HSE06-D3(BJ), rev-vdW-DF2 and RPBE are such single points on r²SCAN+rVV10's structures, and not those methods' own minima or saddles. RPBE has no dispersion term, so can put a state that dispersion binds, as it does a large adsorbed molecule, far too high. Short launches in RPBE start each run, seed its spins, and print the charges of r²SCAN+rVV10's orbitals, which they then hold still. Their energies and forces, of which VASP can warn, aren't used. HSE06's exact exchange is on VASP's coarser grid (PRECFOCK = Fast), which by an estimate puts about 1% of such cases off by 0.02 to 0.05 eV, or over 10% of a small value.", "search": "Paths were searched with the potential PET-MAD (PET-MAD-S 1.6, learned from r²SCAN without spin), with D3(BJ) added. From 1 choice of reacting atoms it relaxed 179 poses with the bonds half made, tried to climb from 27 of them to saddles, and drove the bonds from 16 other starts, and found 26 paths, repeats included. 5 of the lowest paths were then tried in DFT. The record gives one that runs downhill from the gas if there is one, and otherwise the lowest, preferring those without side reactions. Each saddle has a negative curvature in DFT, and was followed down on both sides. A lower path, or another reaction altogether, may exist. Any barrier between the gas and the path's start wasn't searched for in DFT. Beside those counts, a second search from 40 new starts, with another learned potential, offered DFT two further paths. The lowest product was also sought by a second search, from new starts. Adsorbed forms were then sought again, by 236 relaxations on PET-MAD, this time also keeping those in which a proton passes to a base. DFT relaxed 1 of the new forms, which gave the adsorbed complex.", "clusters": "A value “on a cluster” is the slab's in HSE06-D3(BJ), plus the named method's less HSE06-D3(BJ)'s on H14O7Si3, which is cut from each structure around the reacting atoms, with H on its 6 cut bonds. A gas is its own cluster. Those runs are PySCF's, all-electron and scalar-relativistic (X2C), with density fitting and no counterpoise correction. The functionals are in x2c-TZVPPall with added diffuse functions, and the VV10 and rVV10 terms are evaluated on densities that were converged without them. CCSD(T) is on restricted Hartree–Fock orbitals in x2c-TZVPPall, with a frozen core, and without the empty natural orbitals that MP2 and HSE06 hardly fill. MP2 adds those orbitals and the step to x2c-QZVPPall with diffuse functions, without extrapolating. Whatever the cluster leaves out, such as most of a molecule's binding by dispersion, stays the hybrid's. As a test of the cut, the change from r²SCAN+rVV10 to HSE06-D3(BJ) in the barrier differs by 0.07 eV between cluster and slab, or 4% of that value. In six steps of deposition, ωB97M-V's values on a cluster lay a mean 0.07 eV (6%) from its values on the whole slab in our DFT code, mostly binding more, and 0.19 eV (25%) for one adsorption.", "zero_point_terms": "They are harmonic, from the vibrations of 15 atoms at and around the reacting bonds, with all the others held. DFT's are from central differences of 0.03 Å, which soften the turning of an X–H, so that a free H₂'s or HF's reads up to about 200i cm⁻¹. "}, "known_errors": ["Where 17 saddles from the same search were set against experiments, mostly for small molecules on silicon and metals, r²SCAN+rVV10's energy from the gas was off by 0.38 eV on average (70% of their mean size), and too low in 16. Against seven measured activation energies of eliminations from silanes, halodisilanes and germanes in the gas, r²SCAN+rVV10 with zero-point terms was off by 0.18 eV on average (8%), and missed our mark on the changes between like reactions (0.28 eV off, or about 100% of their mean size). On those molecules ωB97M-V (7%) and CCSD(T) (5%) met our marks. The highest step of one atom's removal didn't predict the measured activation energies of eight whole etches of Si and SiO₂, and missed our mark. Three of those, all by halogens or their atoms, had a stage for which no path to a stable product was found, and the other five were off by 0.8 eV on average (about 80%). These checks, and any counts of repeated searches, are from calculations in our DFT code, another code. The quickest 26 of 28 steps that were searched afresh in both codes had the same sort of outcome, though in one a search found only a part of the path. Their r²SCAN+rVV10 barriers and other energies differed by a mean 0.018 eV (under 2%), and by at most 0.05 eV but for two reaction energies (0.13 and 0.28 eV), whose searches probably found different products. The other 2 weren't compared.", "In a random 44 steps with a whole barrier, a harder search from another seed moved that by a mean 0.04 eV (3%), and lowered no highest saddle by over 0.05 eV, but in two it found only a barrier 0.3 or 0.5 eV (5 or 48%) higher. Of eight with a partial or stray path, it lowered one by 1.05 eV (75% of those barriers' mean). Of 11 with no barrier, it gave a saddle in one. ", "Energies are electronic ones, extrapolated to no smearing, with no zero-point, thermal or entropy terms and no spin–orbit coupling. They hold for this slab and coverage, and the slab's size wasn't varied for this case.", "A lower adsorbed form may still lie nearby. ", "A surface that earlier steps prepared may not be in its lowest form. "], "doubts": ["Some of these results are doubtful; see the notes after them."], "reacting_bonds": {"mechanism_searched": "The reacting Si atom gains OH, and the O atom from which it parts gains H. The proton goes by way of a second H₂O, which takes it and gives up one of its own.", "site_and_mechanism": "by a relay", "bonds_to_form": ["Si71–O127", "O130–H128", "O77–H131"], "bonds_to_break": ["O127–H128", "O130–H131", "Si71–O77"]}, "outcome": "Two saddles were found on the path. The step's largest rise is from the adsorbed complex to the products apart.", "values": [{"quantity": "barrier", "definition": "The energy of saddle 1 less that of the adsorbed complex. It's the path's largest rise from a minimum to a later saddle. The path itself starts 0.93 eV above the latter, and no barrier between those two was calculated.", "eV": {"r²SCAN+rVV10": 1.51, "CCSD(T) on a cluster": 1.76, "HSE06-D3(BJ)": 1.64, "rev-vdW-DF2": 1.41, "RPBE": 1.57, "ωB97M-V on a cluster": 1.63}, "agreement": "The slab's 3 methods with dispersion span 0.23 eV, or 15% of r²SCAN+rVV10's value.", "zero_point_term_to_add_eV": {"r²SCAN+rVV10": -0.02}}, {"quantity": "saddle's energy from the gas", "definition": "The energy of saddle 1 less that of the reactants apart. It's negative where the saddle lies below the gas's level.", "eV": {"r²SCAN+rVV10": 0.09, "CCSD(T) on a cluster": 0.51, "HSE06-D3(BJ)": 0.32, "rev-vdW-DF2": 0.09, "RPBE": 0.96, "ωB97M-V on a cluster": 0.34}, "agreement": "The slab's 3 methods with dispersion agree on the sign, and span 0.23 eV. RPBE, without dispersion, has the same sign as r²SCAN+rVV10.", "zero_point_term_to_add_eV": {"r²SCAN+rVV10": 0.22}}, {"quantity": "reverse barrier", "definition": "The energy of saddle 1 less that of the path's end. It's the largest such rise on the way back from the path's end.", "eV": {"r²SCAN+rVV10": 1.06, "CCSD(T) on a cluster": 1.2, "HSE06-D3(BJ)": 1.14, "rev-vdW-DF2": 0.96, "RPBE": 1.3, "ωB97M-V on a cluster": 1.1}, "agreement": "The slab's 3 methods with dispersion span 0.18 eV, or 17% of r²SCAN+rVV10's value.", "zero_point_term_to_add_eV": {"r²SCAN+rVV10": 0.02}}, {"quantity": "largest rise", "definition": "Each method's own largest rise from one state to a later one, between the reactants and the products, among the states that it calculated. In r²SCAN+rVV10 it's from the adsorbed complex to the products apart. In r²SCAN+rVV10 its surface after the step lies 0.17 eV above the lowest product found, so a better way to the gas may need up to that much less.", "eV": {"r²SCAN+rVV10": 2.39, "CCSD(T) on a cluster": 2.25, "HSE06-D3(BJ)": 2.31, "rev-vdW-DF2": 2.2, "RPBE": 1.57, "ωB97M-V on a cluster": 2.27}, "agreement": "The slab's 3 methods with dispersion span 0.19 eV, or 8% of r²SCAN+rVV10's value.", "zero_point_term_to_add_eV": {"r²SCAN+rVV10": -0.23}}, {"quantity": "adsorption energy", "definition": "The energy of the adsorbed complex less that of the reactants apart. It's negative where the gas binds, before it reacts. Only places near the reacting sites were searched.", "eV": {"r²SCAN+rVV10": -1.42, "CCSD(T) on a cluster": -1.25, "HSE06-D3(BJ)": -1.32, "rev-vdW-DF2": -1.33, "RPBE": -0.61, "ωB97M-V on a cluster": -1.29}, "agreement": "The slab's 3 methods with dispersion agree on the sign, and span 0.10 eV, or 7% of r²SCAN+rVV10's value. RPBE, without dispersion, has the same sign as r²SCAN+rVV10.", "zero_point_term_to_add_eV": {"r²SCAN+rVV10": 0.23}}, {"quantity": "reaction energy", "definition": "The energy of the products apart less that of the reactants apart. It's negative where the step releases energy. The surface after was relaxed from this path's end, and may not be in its lowest form.", "eV": {"r²SCAN+rVV10": 0.96, "CCSD(T) on a cluster": 1.0, "HSE06-D3(BJ)": 0.99, "rev-vdW-DF2": 0.87, "RPBE": 0.07, "ωB97M-V on a cluster": 0.98}, "agreement": "The slab's 3 methods with dispersion agree on the sign, and span 0.12 eV, or 12% of r²SCAN+rVV10's value. RPBE, without dispersion, has the same sign as r²SCAN+rVV10.", "zero_point_term_to_add_eV": {"r²SCAN+rVV10": 0.0}}, {"quantity": "reaction energy to the lowest product found", "definition": "The same equation's energy, to the lowest product of a separate search over sites and conformers, which a learned potential proposed and DFT relaxed. No path to that product was calculated. This case's series take this value. Its route or site: by a relay. In it O77 is bonded to H131 and Si67; H131 is bonded to O77.", "eV": {"r²SCAN+rVV10": 0.79, "HSE06-D3(BJ)": 0.82, "rev-vdW-DF2": 0.71, "RPBE": -0.11}, "agreement": "The slab's 3 methods with dispersion agree on the sign, and span 0.11 eV, or 14% of r²SCAN+rVV10's value. RPBE, without dispersion, has the opposite sign to r²SCAN+rVV10."}, {"quantity": "reaction energy before anything leaves", "definition": "The energy of the path's end less that of the reactants apart.", "eV": {"r²SCAN+rVV10": -0.97, "CCSD(T) on a cluster": -0.69, "HSE06-D3(BJ)": -0.81, "rev-vdW-DF2": -0.87, "RPBE": -0.34, "ωB97M-V on a cluster": -0.76}, "agreement": "The slab's 3 methods with dispersion agree on the sign, and span 0.16 eV, or 16% of r²SCAN+rVV10's value. RPBE, without dispersion, has the same sign as r²SCAN+rVV10.", "zero_point_term_to_add_eV": {"r²SCAN+rVV10": 0.19}}, {"quantity": "desorption energy of what leaves", "definition": "The energy of the products apart less that of the path's end. It includes the surface's relaxation afterwards, and no barrier to it was searched for. In r²SCAN+rVV10 its surface after the step lies 0.17 eV above the lowest product found, so a better way to the gas may need up to that much less.", "eV": {"r²SCAN+rVV10": 1.94, "CCSD(T) on a cluster": 1.69, "HSE06-D3(BJ)": 1.8, "rev-vdW-DF2": 1.75, "RPBE": 0.4, "ωB97M-V on a cluster": 1.74}, "agreement": "The slab's 3 methods with dispersion agree on the sign, and span 0.19 eV, or 10% of r²SCAN+rVV10's value. RPBE, without dispersion, has the same sign as r²SCAN+rVV10.", "zero_point_term_to_add_eV": {"r²SCAN+rVV10": -0.19}}], "rate_constants": {"about": "log₁₀ of rates in s⁻¹ over one saddle at one site, by harmonic transition-state theory. Each takes its method's energies, and r²SCAN+rVV10's quantum vibrations of the atoms that the zero-point terms cover, with those under 50 cm⁻¹ raised to that. The spread is that of the methods with dispersion. It isn't the whole error, since tunnelling, other paths, anharmonic motion and the other atoms' entropy are left out. None is given where a barrier is too low for the theory, or from a molecule that the method binds by under 3kT. They haven't been checked against measurements, and aren't rates of growth or etching.", "tables": [{"of": "From the adsorbed complex over saddle 1. The molecule can desorb instead, so this doesn't rank gases by how readily they react. The products lie above this saddle, so the whole step can be far slower.", "rates": [{"celsius": 25, "log10_per_second": {"r²SCAN+rVV10": -13.4, "CCSD(T) on a cluster": -17.6, "HSE06-D3(BJ)": -15.5, "rev-vdW-DF2": -11.7, "RPBE": -14.3, "ωB97M-V on a cluster": -15.4}, "spread_in_decades": 5.9}, {"celsius": 250, "log10_per_second": {"r²SCAN+rVV10": -2.7, "CCSD(T) on a cluster": -5.1, "HSE06-D3(BJ)": -3.9, "rev-vdW-DF2": -1.8, "RPBE": -3.2, "ωB97M-V on a cluster": -3.9}, "spread_in_decades": 3.3}, {"celsius": 600, "log10_per_second": {"r²SCAN+rVV10": 2.9, "CCSD(T) on a cluster": 1.5, "HSE06-D3(BJ)": 2.2, "rev-vdW-DF2": 3.5, "RPBE": 2.6, "ωB97M-V on a cluster": 2.2}, "spread_in_decades": 2.0}]}, {"of": "Backwards from the path's end over saddle 1. The molecule can desorb instead, so this doesn't rank gases by how readily they react.", "rates": [{"celsius": 25, "log10_per_second": {"r²SCAN+rVV10": -7.2, "CCSD(T) on a cluster": -9.5, "HSE06-D3(BJ)": -8.5, "rev-vdW-DF2": -5.5, "RPBE": -11.1, "ωB97M-V on a cluster": -7.8}, "spread_in_decades": 4.0}, {"celsius": 250, "log10_per_second": {"r²SCAN+rVV10": 0.4, "CCSD(T) on a cluster": -0.9, "HSE06-D3(BJ)": -0.3, "rev-vdW-DF2": 1.4, "RPBE": -1.8, "ωB97M-V on a cluster": 0.0}, "spread_in_decades": 2.3}, {"celsius": 600, "log10_per_second": {"r²SCAN+rVV10": 4.3, "CCSD(T) on a cluster": 3.5, "HSE06-D3(BJ)": 3.9, "rev-vdW-DF2": 4.9, "RPBE": null, "ωB97M-V on a cluster": 4.1}, "spread_in_decades": 1.4}]}]}, "states": {"about": "All of these are r²SCAN+rVV10's, unless a key names another method. An atom's number is its place in the cell, and a bonded neighbour is any atom within about 1.3 times the sum of the covalent radii, which at a saddle can be a mere contact. Energies count from the surface before the step, with any arriving gas far away. An imaginary wavenumber is from DFT's curvature along a direction that the optimiser's model gave, so its size is roughly a lower limit. Stiff vibrations are the harmonic ones above 1300 cm⁻¹, of the atoms around the reacting bonds alone. A slab's gap and edges are those of the whole thin slab at its k-points, surface states and underside included, so they aren't the material's own. Where a molecule has no bound empty level, its LUMO is a state of its box. The dipole is the whole cell's, and is positive where its positive end is on top. Bader's charges are from VASP's smooth valence density, in basins that critic2 found, and in tests lay up to 0.23 e from those of our DFT code (about 6% of Si's, and 10% of H's). ", "in_order": [{"state": "the surface before the step", "is": "a minimum", "lengths_Å": {"Si71–O77": 1.64}, "stiff_vibrations_per_cm": [3489, 3526, 3829], "bonded_neighbours_Å": {"Si71": "O111 1.60, O121 1.63, O77 1.64, O124 1.64", "O77": "Si67 1.64, Si71 1.64"}, "bader_charges_e": {"Si71": 3.23, "O77": -1.63}, "gap_eV": {"r²SCAN+rVV10": 6.37, "HSE06-D3(BJ)": 7.48}, "band_edges_from_the_vacuum_eV": {"r²SCAN+rVV10": {"highest_filled": -8.03, "lowest_empty": -1.66}, "HSE06-D3(BJ)": {"highest_filled": -8.95, "lowest_empty": -1.46}}, "dipole_e_Å": 0.06, "angles_deg": {"Si71–O77–Si67": 136}}, {"state": "the first arriving gas", "is": "a molecule of H₂O", "lengths_Å": {"O127–H128": 0.96}, "stiff_vibrations_per_cm": [1629, 3778, 3882], "bonded_neighbours_Å": {"O127": "H128 0.96, H129 0.96", "H128": "O127 0.96"}, "bader_charges_e": {"O127": -1.25, "H128": 0.62}, "homo_lumo_gap_eV": {"r²SCAN+rVV10": 7.19, "HSE06-D3(BJ)": 7.95}}, {"state": "the second arriving gas", "is": "a molecule of H₂O", "lengths_Å": {"O130–H131": 0.96}, "stiff_vibrations_per_cm": [1629, 3778, 3882], "bonded_neighbours_Å": {"O130": "H131 0.96, H132 0.96", "H131": "O130 0.96"}, "bader_charges_e": {"O130": -1.25, "H131": 0.62}, "homo_lumo_gap_eV": {"r²SCAN+rVV10": 7.19, "HSE06-D3(BJ)": 7.95}}, {"state": "the adsorbed complex", "is": "a minimum off the path, the lowest that was found with the gas whole, which may lie at another site", "energy_eV": -1.42, "lengths_Å": {"O130–H128": 3.27, "O127–H128": 0.96, "O130–H131": 0.99, "O130–H107": 1.55, "H131–O115": 1.7}, "bonded_neighbours_Å": {"H107": "O102 1.02", "O115": "H120 0.99, Si75 1.62", "O127": "H128 0.96, H129 0.97", "H128": "O127 0.96", "O130": "H131 0.99, H132 0.99", "H131": "O130 0.99"}, "bader_charges_e": {"H107": 0.69, "O115": -1.52, "O127": -1.26, "H128": 0.64, "O130": -1.35, "H131": 0.68, "sum over the atoms from the gas": 0.04}, "gap_eV": {"r²SCAN+rVV10": 6.33, "HSE06-D3(BJ)": 7.48}, "dipole_e_Å": -0.26}, {"state": "the path's start", "is": "a minimum", "energy_eV": -0.49, "lengths_Å": {"Si71–O127": 1.94, "O130–H128": 1.55, "O77–H131": 4.69, "O127–H128": 1.02, "O130–H131": 0.96, "Si71–O77": 1.69}}, {"state": "saddle 1", "is": "a saddle", "energy_eV": 0.09, "lengths_Å": {"Si71–O127": 1.68, "O130–H128": 1.04, "O77–H131": 2.73, "O127–H128": 1.5, "O130–H131": 1.02, "Si71–O77": 2.33}, "angles_deg": {"H128–O127–Si71": 113, "O77–Si71–O127": 78, "O127–H128–O130": 165, "H131–O130–H128": 101, "O130–H131–O77": 100, "Si71–O77–H131": 98}, "bonded_neighbours_Å": {"Si71": "O124 1.63, O121 1.64, O111 1.66, O127 1.68", "O77": "Si67 1.57", "O127": "H129 0.97, Si71 1.68", "H128": "O130 1.04", "O130": "H132 1.01, H131 1.02, H128 1.04", "H131": "O130 1.02"}, "bader_charges_e": {"Si71": 3.22, "O77": -1.54, "O127": -1.43, "H128": 0.7, "O130": -1.33, "H131": 0.69}, "gap_eV": {"r²SCAN+rVV10": 5.66, "HSE06-D3(BJ)": 6.72}, "dipole_e_Å": 0.19}, {"state": "intermediate 1", "is": "a minimum", "energy_eV": -0.19, "lengths_Å": {"Si71–O127": 1.67, "O130–H128": 1.03, "O77–H131": 2.54, "O127–H128": 1.54, "O130–H131": 1.01, "Si71–O77": 3.24}, "other_bonds_since_the_reactants": "O77–H125 formed, and O65–H125 parted"}, {"state": "saddle 2", "is": "a saddle", "energy_eV": -0.11, "lengths_Å": {"Si71–O127": 1.67, "O130–H128": 1.03, "O77–H131": 2.0, "O127–H128": 1.54, "O130–H131": 0.99, "Si71–O77": 3.43}, "angles_deg": {"H128–O127–Si71": 122, "O77–Si71–O127": 68, "O127–H128–O130": 159, "H131–O130–H128": 103, "O130–H131–O77": 134, "Si71–O77–H131": 87}, "imaginary_wavenumber_per_cm": 366, "bonded_neighbours_Å": {"Si71": "O124 1.60, O111 1.62, O121 1.63, O127 1.67", "O77": "H125 1.06, Si67 1.60", "O127": "H129 0.96, Si71 1.67", "H128": "O130 1.03", "O130": "H131 0.99, H132 1.02, H128 1.03", "H131": "O130 0.99"}, "bader_charges_e": {"Si71": 3.22, "O77": -1.53, "O127": -1.43, "H128": 0.72, "O130": -1.34, "H131": 0.7}, "gap_eV": {"r²SCAN+rVV10": 5.7, "HSE06-D3(BJ)": 6.75}, "dipole_e_Å": 0.2, "other_bonds_since_the_reactants": "O77–H125 formed, and O65–H125 parted"}, {"state": "the path's end", "is": "a minimum", "energy_eV": -0.97, "lengths_Å": {"Si71–O127": 1.64, "O130–H128": 0.97, "O77–H131": 1.01, "O127–H128": 1.9, "O130–H131": 1.58, "Si71–O77": 3.71}, "stiff_vibrations_per_cm": [1674, 2857, 3454, 3588, 3675, 3695, 3808, 3851], "bonded_neighbours_Å": {"Si71": "O111 1.62, O124 1.63, O121 1.63, O127 1.64", "O77": "H131 1.01, Si67 1.63", "O127": "H129 0.96, Si71 1.64", "H128": "O130 0.97", "O130": "H132 0.97, H128 0.97", "H131": "O77 1.01"}, "bader_charges_e": {"Si71": 3.22, "O77": -1.5, "O127": -1.46, "H128": 0.68, "O130": -1.32, "H131": 0.69}, "gap_eV": {"r²SCAN+rVV10": 6.2, "HSE06-D3(BJ)": 7.35}, "dipole_e_Å": 0.02}, {"state": "the surface after the step", "is": "a minimum", "lengths_Å": {"O77–H131": 0.96}, "stiff_vibrations_per_cm": [3812], "bonded_neighbours_Å": {"O77": "H131 0.96, Si67 1.65", "H131": "O77 0.96"}, "bader_charges_e": {"O77": -1.46, "H131": 0.67}, "gap_eV": {"r²SCAN+rVV10": 6.33, "HSE06-D3(BJ)": 7.44}, "band_edges_from_the_vacuum_eV": {"r²SCAN+rVV10": {"highest_filled": -8.13, "lowest_empty": -1.8}, "HSE06-D3(BJ)": {"highest_filled": -9.07, "lowest_empty": -1.63}}, "dipole_e_Å": -0.02}, {"state": "the first leaving gas", "is": "a molecule of H₂O", "lengths_Å": {"O130–H128": 0.96}, "stiff_vibrations_per_cm": [1636, 3784, 3888], "bonded_neighbours_Å": {"H128": "O130 0.96", "O130": "H128 0.96, H132 0.96"}, "bader_charges_e": {"H128": 0.63, "O130": -1.26}, "homo_lumo_gap_eV": {"r²SCAN+rVV10": 7.2, "HSE06-D3(BJ)": 7.96}}, {"state": "the second leaving gas", "is": "a molecule of SiH₄O₄", "lengths_Å": {"Si71–O127": 1.63}, "stiff_vibrations_per_cm": [3852, 3856, 3860, 3865], "bonded_neighbours_Å": {"Si71": "O127 1.63, O124 1.63, O121 1.63, O111 1.63", "O127": "H129 0.96, Si71 1.63"}, "bader_charges_e": {"Si71": 3.23, "O127": -1.45}, "homo_lumo_gap_eV": {"r²SCAN+rVV10": 7.21, "HSE06-D3(BJ)": 7.94}}]}, "structures": {"about": "Positions in Å of the reacting groups and the atoms that hold them, with the vacuum along +z. The minima and saddles are r²SCAN+rVV10's. The slab is periodic in its plane, so two bonded atoms may be printed a cell apart.", "the path's start": "Si67 5.21 7.09 13.68; Si71 4.79 9.25 15.93; O77 4.75 8.42 14.46; O111 6.12 9.37 16.92; H116 6.56 10.22 16.88; O121 5.08 10.80 15.25; H123 4.66 10.98 14.39; O124 3.24 9.45 16.45; H125 3.19 8.89 13.79; H126 2.93 10.36 16.34; O127 4.77 7.52 16.81; H128 3.95 6.94 16.93; H129 5.21 7.63 17.66; O130 2.79 5.94 17.20; H131 3.08 5.02 17.22; H132 2.17 5.99 16.43", "saddle 1": "Si67 5.12 7.27 13.69; Si71 4.23 10.00 16.17; O77 4.40 8.45 14.43; O111 4.27 10.99 17.51; H116 4.42 11.91 17.31; O121 5.14 10.87 15.14; H123 4.91 10.78 14.18; O124 2.65 9.79 15.79; H125 3.26 8.88 13.64; H126 2.07 10.48 16.12; O127 4.79 8.62 16.97; H128 3.86 7.45 16.81; H129 5.00 8.86 17.88; O130 3.45 6.52 16.63; H131 4.07 6.17 15.90; H132 2.57 6.56 16.12", "saddle 2": "Si67 5.27 7.13 13.51; Si71 3.97 10.95 16.45; O77 4.67 8.40 14.27; O111 4.33 12.05 17.59; H116 4.50 12.94 17.27; O121 5.00 11.21 15.22; H123 4.74 11.06 14.28; O124 2.44 10.75 16.05; H125 3.80 8.79 13.82; H126 2.03 11.16 15.27; O127 4.23 9.50 17.23; H128 3.53 8.20 16.79; H129 4.92 9.48 17.90; O130 3.42 7.23 16.46; H131 4.08 7.16 15.72; H132 2.55 6.96 16.01", "the path's end": "Si67 5.17 7.15 13.70; Si71 4.15 11.49 16.53; O77 4.58 8.53 14.34; O111 4.14 12.95 17.25; H116 3.90 13.68 16.67; O121 5.13 11.44 15.23; H123 4.79 11.27 14.33; O124 2.70 10.83 16.18; H125 3.28 8.98 13.61; H126 2.15 11.21 15.48; O127 4.78 10.49 17.67; H128 4.15 8.73 17.32; H129 5.07 10.91 18.48; O130 3.61 8.18 16.72; H131 4.29 8.43 15.31; H132 2.81 8.73 16.62"}, "notes_on_the_results": {"doubts": ["The path's start lies 0.93 eV above the adsorbed complex. No path up to it was converged, so a higher saddle may lie there.", "By intermediate 1, O65–H125 parted too. The equation doesn't show that, and the energies include it."]}, "run_times": ["search for the lowest product with the learned potential PET-MAD and D3(BJ), 4 runs (123 to 132 atoms): 444 to 775 s each on 16 vCPUs (AMD EPYC, Intel Xeon).", "relaxations with the learned potential PET-MAD and D3(BJ) (126 atoms): 801 s on 8 vCPUs (AMD EPYC).", "search for the step's paths with the learned potential PET-MAD and D3(BJ) (132 atoms): 9,367 s on 16 vCPUs (AMD EPYC).", "starts for a second search with the learned potential PET-MAD and D3(BJ) (132 atoms): 777 s on 8 vCPUs (AMD EPYC).", "searches for saddles and their ends with a learned potential, and not DFT (132 atoms): 211 s on one shared H100.", "single points on a second search's paths with the learned potential PET-MAD and D3(BJ) (132 atoms): 411 s on 4 vCPUs (AMD EPYC).", "first guesses at the step's saddles with the learned potential PET-MAD and D3(BJ) (129 atoms): 665 s on 16 vCPUs (AMD EPYC).", "relaxations with a learned potential, and not DFT (120 atoms): 34 s on one shared H100.", "checks of the proposed structures with the learned potential PET-MAD and D3(BJ) (129 atoms): 66 s on 8 vCPUs (AMD EPYC).", "search for adsorbed complexes with the learned potential PET-MAD and D3(BJ), 2 runs (132 atoms): 893 to 1,560 s each on 16 vCPUs (AMD EPYC).", "single points of a molecule or a capped cluster in HSE06-D3(BJ), ωB97M-V, r²SCAN+rVV10, in a triple-zeta basis, in PySCF, 9 runs (3 to 24 atoms): 12 to 230 s each on 8 vCPUs (AMD EPYC, Intel Xeon).", "CCSD(T) of a molecule or a capped cluster in a triple-zeta basis, with MP2 in a quadruple-zeta one, in PySCF, 5 runs (18 to 24 atoms): 443 to 2,190 s each on 16 vCPUs (AMD EPYC, Intel Xeon).", "CCSD(T) of a molecule or a capped cluster in a triple-zeta basis, with MP2 in a quadruple-zeta one, in PySCF, 4 runs (3 to 12 atoms): 6 to 52 s each on 8 vCPUs (AMD EPYC, Intel Xeon)."]}